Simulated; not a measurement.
{"formula": "Ca6HfO8", "space_group": "Fm-3m", "property": "infrared spectrum", "method": {"name": "r²SCAN, from the harmonic vibrations at Γ and the Born charges", "program": "dft", "known_error": "In our tests of r²SCAN on 200 measured infrared and Raman lines of 41 crystals, half of the frequencies were within 1.6% and nine in ten within 7%, soft ones worst, but no intensity was compared with a measurement."}, "notes": ["By symmetry, the optical modes are A1g + Eg + 2T2g, seen in Raman spectra alone; 6T1u, seen in infrared spectra alone; and A2u + Eu + T1g + 3T2u, seen in neither.", "The lines are at their harmonic, transverse frequencies. Stability away from Γ wasn't calculated. Intensities are areas, averaged over directions and for a mole of the formula as it's written. A relative one has the largest as 100, and is null where symmetry forbids the line. Only the main shares of the kinetic energy are given. A line with no motion named may still stretch bonds.", "The values leave out spin–orbit coupling.", "The remaining notes are on the crystal's structure and ground state.", "The gap in r²SCAN is typically 20 to 30% too narrow, by our tests."], "values": {"infrared_active_lines": 6, "strongest_line_cm-1": 291, "its_intensity_km_per_mol": 6552, "total_intensity_km_per_mol": 10553, "highest_polar_longitudinal_frequency_cm-1": 588, "lines": [{"frequency_cm-1": 122, "symmetry": "T2u", "relative_intensity": null, "raman_active": false, "kinetic_energy": "Ca 97%"}, {"frequency_cm-1": 147, "symmetry": "T1u", "relative_intensity": 0, "raman_active": false, "kinetic_energy": "Hf 51%, Ca 44%"}, {"frequency_cm-1": 197, "symmetry": "Eu", "relative_intensity": null, "raman_active": false, "kinetic_energy": "Ca 100%"}, {"frequency_cm-1": 216, "symmetry": "T2u", "relative_intensity": null, "raman_active": false, "kinetic_energy": "Ca 94%"}, {"frequency_cm-1": 272, "symmetry": "T1u", "relative_intensity": 22, "raman_active": false, "kinetic_energy": "Ca 86%"}, {"frequency_cm-1": 291, "symmetry": "T1u", "relative_intensity": 100, "raman_active": false, "kinetic_energy": "Ca 55%, O 45%"}, {"frequency_cm-1": 299, "symmetry": "T1g", "relative_intensity": null, "raman_active": false, "kinetic_energy": "O 100%", "motion": "turns HfO₆ groups"}, {"frequency_cm-1": 307, "symmetry": "T2u", "relative_intensity": null, "raman_active": false, "kinetic_energy": "O 91%", "motion": "bends HfO₆ groups"}, {"frequency_cm-1": 327, "symmetry": "T1u", "relative_intensity": 20, "raman_active": false, "kinetic_energy": "O 68%, Ca 31%"}, {"frequency_cm-1": 341, "symmetry": "T2g", "relative_intensity": null, "raman_active": true, "kinetic_energy": "O 100%"}, {"frequency_cm-1": 383, "symmetry": "T1u", "relative_intensity": 8, "raman_active": false, "kinetic_energy": "O 50%, Ca 37%"}, {"frequency_cm-1": 389, "symmetry": "A2u", "relative_intensity": null, "raman_active": false, "kinetic_energy": "Ca 100%"}, {"frequency_cm-1": 448, "symmetry": "T1u", "relative_intensity": 11, "raman_active": false, "kinetic_energy": "O 95%", "motion": "stretches Hf–O antisymmetrically"}, {"frequency_cm-1": 458, "symmetry": "Eg", "relative_intensity": null, "raman_active": true, "kinetic_energy": "O 100%", "motion": "stretches Hf–O antisymmetrically"}, {"frequency_cm-1": 492, "symmetry": "T2g", "relative_intensity": null, "raman_active": true, "kinetic_energy": "O 100%", "motion": "bends HfO₆ groups"}, {"frequency_cm-1": 617, "symmetry": "A1g", "relative_intensity": null, "raman_active": true, "kinetic_energy": "O 100%", "motion": "stretches Hf–O symmetrically"}]}, "structure": {"cell": {"a": 9.529}, "sites": [["Ca", "24d", 0, 0.25, 0.25], ["Hf", "4a", 0, 0, 0], ["O", "8c", 0.25, 0.25, 0.25], ["O", "24e", 0.2202, 0, 0]], "relaxed_in": "r²SCAN", "starting_structure": "a calculated one from the Materials Project"}, "ground_state": {"method": "r²SCAN", "program": "dft", "energy_above_hull_meV_per_atom": 12, "magnetic_order": "none"}, "notes_on_the_results": {"notes": ["The Born charges, as means over directions and each element's atoms, are 2.33 for Ca, 4.37 for Hf and −2.29 for O. A flat surface's strongest phonon polariton, at which the permittivity is −1, lies at 541 cm⁻¹."]}, "run_times": {"this_property": ["r²SCAN DFPT Γ-point phonons, permittivity and Born charges with their ground state (15 atoms, 4×4×4 k-mesh, 4×4×4 k-mesh for the density and further k-points of its own for the field's response): 23 s on 16 vCPUs (AMD EPYC)."]}}